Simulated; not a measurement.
{"property": "capture of carriers at a defect's level", "host": "4H-SiC", "formula": "SiC", "space_group": "P6_3mc", "defect": "Al on a site of Si next to Cl on a site of C", "symbol": "Al_Si–Cl_C", "level": "(+2/+1)", "lies_on": "the hexagonal site of C and the hexagonal site of Si", "series": ["Capture at the levels of Al_Si–Cl_C in 4H-SiC", "Capture at the (+2/+1) level of Al_Si in 4H-SiC, alone and with a neighbouring defect", "Capture at the (+2/+1) level of Cl_C in 4H-SiC, alone and with a neighbouring defect"], "method": "Every value is calculated by DFT, and not measured, in our plane-wave PAW DFT code. Each is under its method's name: the screened hybrid HSE06; DD-r²SCAN, which is r²SCAN with a share of 1/ε∞ = 0.151 of unscreened exact exchange; the middle-range hybrid HISS; or plain r²SCAN, whose gap is too narrow. The cell has 160 sites, on r²SCAN's lattice, with a shifted 2×2×2 k-mesh and smooth cutoffs centred on 390 eV (HSE06, DD-r²SCAN, HISS and r²SCAN). Each charge's start came from a search of many sites, shapes and spins in r²SCAN and HSE06, on an earlier build. HSE06 relaxed those starts. To find two states that a downhill path joins, one charge's structure is then given the other charge and relaxed. Each method relaxed both states at those spins, and followed each along the line through the minima, with closed shells kept unpolarised. Lower electronic states were searched for at both minima's structures, and not at the other points. The points take a looser SCF tolerance than the default, which moved a test's energy by under 0.2 meV. Where the carrier leaves its orbital on the defect, the difference of the two curves is extended as a straight line. Levels have Kumagai and Oba's correction (Phys. Rev. B 89, 195205), and count from that method's own band edges. The ions beyond the cell are added, as a second vibration that a point charge displaces, to the relaxation energies, Huang–Rhys factors, light, barriers and cross-sections. Cross-sections follow Alkauskas, Yan and Van de Walle (Phys. Rev. B 90, 075202), on each method's anharmonic curves. All take HSE06's electron–phonon coupling with the bands within 26 meV of the edge, uncorrected for the cell's charge, and a point charge's Sommerfeld factor at HSE06's harmonic mean mass. That analysis is by our own code. There is no spin–orbit coupling, dispersion term, vibrational entropy or narrowing of the gap by vibrations.", "lab_check": {"result": "This kind missed most of the marks that were set before it was compared with measurements. Only its levels passed. The figures are HSE06's, mostly for Si, Ge and GaN, and no gate oxide or silicon nitride was checked.", "levels": "Passed in HSE06 and DD-r²SCAN, and missed in the other two. 55 of 57 were found, and missed by 0.13 eV on average (10% of the gap), and by up to 0.67. DD-r²SCAN's missed by 0.13, HISS's by 0.18 and r²SCAN's by 0.28. Differences within a host missed by 0.14 eV, which is 90% of their mean size, though those over 0.2 eV had the right sign in 93% of pairs. The only three in oxides (Ga₂O₃ and ZnO) were all about 0.4 eV too shallow (34 to 71% of their depth). HSE06's gaps of GaN and AlN are 8% too narrow, and the other hybrids' 5 to 16% too wide. Oxides' gaps may be further off.", "relaxation_energies": "Missed. 20 were too large by 0.17 eV on average (53% of the measured mean), as an offset and not a factor, and the other hybrids' were larger still. In GaN about 0.07 eV of that comes from how the measured ones are defined. Changes within a host were good to 28%, and those over 0.1 eV had the right sign in 96% of pairs. Ten phonon energies were 37% too low, largely as they leave out the ions beyond the cell.", "light": "Missed. All 16 energies were too low, by 0.45 eV on average (17%; DD-r²SCAN's missed by 12% and HISS's by 11%) and by up to 1.3 in ZnO, though changes over 0.2 eV within a host all had the right sign. Ten widths in GaN were within 11% on average, but their order was unreliable.", "cross_sections": "Missed badly. 30 of 44 got a value. The 16 that release under three times their relaxation energy were off by a median factor of 10, and by up to 10⁵. The other 14 were off by a median factor of about 6,000, and by up to 10¹⁰ or more, nearly all too low, as were all 7 at attractive centres.", "barriers": "Missed. The cross-sections' own had a value for only 11, which missed by 0.02 eV on average, or as much as their size. Of the 16 classical barriers on the curves, 8 were under 0.1 eV, and the rest were 0.12 to 2.3 eV. So a high barrier or a small cross-section here doesn't show that the real capture is slow."}, "known_error": "A random sample, of 69 levels of 25 defects, was repeated in HSE06 in a cell about twice as large, at one k-point. In gaps over 2 eV the levels moved by 0.3% of the gap on average, the relaxation energies by 1.5% of their mean and the barriers by 5% of theirs. In narrower gaps those were 1.3%, 7% and 27%, the last mostly in a few cases. Cross-sections typically moved under twofold, but at worst by over 10⁵ (in Ge). By the later, fuller set of those repeats, about one in nine distances between the minima, and one in seven Huang–Rhys factors, moved by 10% or more. Searching 26 crossings in all coordinates changed their barriers by about 20% of their mean, and lowered 5 by over 0.1 eV. In a small cell, VASP's HSE06 repeated 172 sums of the two relaxation energies to 0.3% of their mean in the wider gaps, and to 0.5% in the narrower. In one more it ended in another electronic state, and was 55% higher. A barrier that rests on an extended curve is rough. Searching 61 defects again, with three times the random moves, found a lower state at 7 of their 183 stable charges (4%).", "definitions": "Q is the mass-weighted distance along the straight line from the higher charge's minimum (x = 0) to the lower's (x = 1). A charge's relaxation energy is its energy at the other's structure above its own minimum. Its phonon energy is from the cell's curvature along Q about that minimum, and its Huang–Rhys factor counts the phonons in its relaxation. A barrier on the curves is the least classical energy at which the two states meet, with the carrier at its band's edge. Tunnelling or a crossing off the line can make a real activation energy far lower, and a repulsive centre's field adds to it. Marcus's is (released − λ)²/4λ, for the mean relaxation energy λ, where the two are within twofold. A capture is inverted if it releases more than the final charge's relaxation energy. Light's energies are vertical ones, between the level and that band's edge. They're given where they lie in the gap and both charges keep the carrier on the defect, and don't show that it glows. A width is at half height, for a Gaussian. It takes one vibration along the line for all those in the cell, and so is narrower than they would give wherever soft and stiff ones both take part. A cross-section is for direct capture by many phonons alone, into one final structure, and is the coefficient over √(3kT/m), with the density-of-states mass. It leaves out capture through excited or hydrogen-like states, other vibrations, Auger capture and light, so a real one can be far larger. The carrier is taken to be in its band, though many oxides trap holes by themselves. A host's atom between the sites, with an empty site beside it, has sometimes just swung aside by about 1 Å, with its bonds whole. A small v is a vacancy.", "notes_with_values_in_HSE06_unless_they_name_another_method": ["Some of these results are doubtful; see the notes after them."], "band_gap_eV": {"HSE06": 3.14, "DD-r²SCAN": 3.5, "HISS": 3.68, "r²SCAN": 2.61}, "level_above_valence_band_eV": {"HSE06": 2.13, "DD-r²SCAN": 2.21, "HISS": 2.49, "r²SCAN": 1.64}, "distance_between_the_minima_u½Å": {"HSE06": 1.36, "DD-r²SCAN": 1.44, "HISS": 1.45, "r²SCAN": 1.37}, "longest_move_of_an_atom_Å": {"HSE06": 0.23, "DD-r²SCAN": 0.25, "HISS": 0.25, "r²SCAN": 0.23}, "part_of_each_relaxation_energy_from_ions_beyond_the_cell_eV": 0.09, "states": [{"charge": 2, "net_spin_μB": 0, "structure_in_HSE06": "One Al lies 0.41 Å from a 4-fold site of Si, with 3 C at 1.91 Å and 1 Cl at 2.32 Å. One Cl lies on a 4-fold site of C, with 3 Si at 2.27 Å and 1 Al at 2.32 Å. Those two atoms are 2.32 Å apart.", "relaxation_energy_eV": {"HSE06": 0.62, "DD-r²SCAN": 0.71, "HISS": 0.74, "r²SCAN": 0.61}, "phonon_energy_meV": {"HSE06": 50, "DD-r²SCAN": 52, "HISS": 52, "r²SCAN": 50}, "Huang_Rhys_factor": {"HSE06": 11.0, "DD-r²SCAN": 13.0, "HISS": 13.0, "r²SCAN": 11.0}}, {"charge": 1, "net_spin_μB": 1, "structure_in_HSE06": "One Al lies 0.36 Å from a 4-fold site of Si, with 3 C at 1.91 Å and 1 Cl at 2.30 Å. One Cl lies on a 4-fold site of C, with 3 Si at 2.23 to 2.49 Å and 1 Al at 2.30 Å. Those two atoms are 2.30 Å apart.", "relaxation_energy_eV": {"HSE06": 0.31, "DD-r²SCAN": 0.44, "HISS": 0.44, "r²SCAN": 0.34}, "phonon_energy_meV": {"HSE06": 44, "DD-r²SCAN": 49, "HISS": 50, "r²SCAN": 44}, "Huang_Rhys_factor": {"HSE06": 5.8, "DD-r²SCAN": 8.0, "HISS": 7.8, "r²SCAN": 6.3}}], "electron_capture": {"reaction": "Al_Si–Cl_C(+2) + e⁻ → Al_Si–Cl_C(+1)", "centre": "attractive", "energy_released_eV": {"HSE06": 1.01, "DD-r²SCAN": 1.29, "HISS": 1.19, "r²SCAN": 0.96}, "barrier_on_the_curves_eV": {"HSE06": "not found, as the level stops moving", "DD-r²SCAN": "not found, as the level stops moving", "HISS": "not found, as the level stops moving", "r²SCAN": "not found, as the level stops moving"}, "Marcus's_barrier_eV": {"HSE06": 0.16, "DD-r²SCAN": 0.23, "HISS": 0.15, "r²SCAN": 0.12}, "emitted_light_eV": {"HSE06": 0.69, "DD-r²SCAN": 0.85, "HISS": 0.75, "r²SCAN": 0.63}, "its_width_at_0_K_eV": {"HSE06": 0.26, "DD-r²SCAN": 0.26, "r²SCAN": 0.26}, "absorbed_light_that_frees_the_carrier_eV": {"HSE06": 1.62, "DD-r²SCAN": 2.0, "HISS": 1.93, "r²SCAN": 1.58}, "no_cross_section": "The curves give none."}, "hole_capture": {"reaction": "Al_Si–Cl_C(+1) + h⁺ → Al_Si–Cl_C(+2)", "centre": "repulsive", "energy_released_eV": {"HSE06": 2.13, "DD-r²SCAN": 2.21, "HISS": 2.49, "r²SCAN": 1.64}, "Marcus's_barrier_eV": {"HSE06": 1.5, "DD-r²SCAN": 1.16, "HISS": 1.53, "r²SCAN": 0.72}, "emitted_light_eV": {"HSE06": 1.52, "DD-r²SCAN": 1.5, "HISS": 1.75, "r²SCAN": 1.03}, "its_width_at_0_K_eV": {"HSE06": 0.46, "DD-r²SCAN": 0.47, "HISS": 0.49, "r²SCAN": 0.45}, "absorbed_light_that_frees_the_carrier_eV": {"HSE06": 2.45, "DD-r²SCAN": 2.65, "HISS": 2.93, "r²SCAN": 1.98}, "doubts_on_the_cross_section": "In HSE06 the capture releases over three times its relaxation energy, where one vibration gives far too little, and other routes usually take over.", "direct_multiphonon_cross_section_at_300_K_cm²": {"HSE06": "under 1e-24", "DD-r²SCAN": "under 1e-24", "HISS": "under 1e-24", "r²SCAN": 1.2e-22}, "in_HSE06": {"coupling_eV_per_u½Å": 0.0053, "coupling_taken_at": "Al_Si–Cl_C(+2)", "Sommerfeld_factor_at_300_K": 0.0028}}, "agreement_between_methods": {"the_level_lies": {"in the gap's upper half": "HSE06, DD-r²SCAN, HISS and r²SCAN"}, "the_electron's_capture_is": {"inverted": "HSE06, DD-r²SCAN, HISS and r²SCAN"}, "the_hole's_capture_is": {"inverted": "HSE06, DD-r²SCAN, HISS and r²SCAN"}, "range_of_λ_among_the_hybrids_as_percent_of_its_mean": 23}, "atoms_in_HSE06": {"orbital_that_takes_the_carrier": "By Löwdin's projections at x = 0.5 and one k-point, which can make like atoms differ, it has 29% on Si1 (mostly p), and 21% on the half of the atoms that is furthest from the defect.", "bonds_and_near_distances_that_change_most_Å_from_+2_to_+1": ["Si1–Cl1 2.266 → 2.489", "Si5–Si1 2.832 → 2.623", "Si1–Si4 2.813 → 2.612", "Si1–Si6 2.820 → 2.623", "Si3–Cl1 2.271 → 2.234", "Si2–Cl1 2.267 → 2.233"], "columns": "atom | place at x = 0, in Å from the defect's middle | move to x = 1, in Å | moments at x = 0 and 1, in μB | Bader charges likewise", "nearest_atoms": ["Al1 | 0.00 0.00 -1.16 | 0.00 0.00 0.05 | 0.00 0.00 | 2.37 2.37", "Cl1 | 0.00 0.00 1.16 | 0.00 0.00 0.02 | 0.00 0.02 | -0.96 -0.94", "C1 | 0.00 1.89 -1.43 | 0.00 0.00 0.00 | 0.00 0.00 | -2.92 -2.92", "C2 | 1.64 -0.94 -1.43 | 0.00 0.00 0.00 | 0.00 0.00 | -2.92 -2.92", "C3 | -1.64 -0.94 -1.43 | 0.00 0.00 0.00 | 0.00 0.00 | -2.91 -2.92", "Si1 | 0.00 2.14 1.90 | 0.00 0.22 0.08 | 0.00 0.25 | 2.84 2.44", "Si2 | 1.86 -1.07 1.90 | -0.03 0.01 -0.01 | 0.00 0.01 | 2.84 2.84", "Si3 | -1.86 -1.07 1.89 | 0.03 0.01 -0.01 | 0.00 0.01 | 2.84 2.85", "C4 | 0.00 1.79 3.68 | 0.00 -0.02 0.03 | 0.00 0.04 | -2.86 -2.91", "Si4 | -1.55 4.49 1.77 | 0.02 -0.02 0.01 | 0.00 0.06 | 2.86 2.84", "Si5 | 0.00 3.59 4.33 | 0.00 -0.01 -0.03 | 0.00 0.07 | 2.85 2.83", "Si6 | 1.56 4.49 1.77 | -0.02 -0.02 0.01 | 0.00 0.06 | 2.86 2.84"]}, "curves_in_HSE06": {"columns": "x | Q in u½Å | the cell's energy in eV above its own minimum, of Al_Si–Cl_C(+2) | of Al_Si–Cl_C(+1). Brackets mark a point that the curve leaves out, as one charge's electrons are changing their state there or before it, and a dash one that wasn't obtained.", "points": ["-1.89 | -2.58 | 2.647 | 2.839", "-1.45 | -1.98 | 1.436 | 1.670", "-1.00 | -1.36 | 0.627 | 0.893", "-0.51 | -0.69 | 0.152 | 0.432", "0.00 | 0.00 | 0.000 | 0.225", "0.25 | 0.34 | 0.034 | 0.159", "0.50 | 0.68 | 0.135 | 0.086", "0.75 | 1.02 | 0.300 | 0.025", "1.00 | 1.36 | 0.527 | 0.000", "1.61 | 2.20 | 1.355 | 0.197", "2.05 | 2.79 | 2.180 | 0.626", "2.52 | 3.43 | 3.328 | 1.417", "3.00 | 4.08 | 4.800 | 2.613"]}, "host_crystal": {"primitive_cell_Å": ["3.0779 0.0000 0.0000", "-1.5390 2.6655 0.0000", "0.0000 0.0000 10.0772"], "supercell_matrix": [[0, 4, 0], [2, -1, -1], [-5, -2, 0]], "nearest_image_Å": 12.3, "means_over_directions_in_r²SCAN": {"optical_permittivity": 6.64, "static_permittivity": 10.0, "mean_longitudinal_optical_phonon_meV": 121}, "masses_of_one_band_and_valley_in_HSE06": {"electron": {"density_of_states": 0.35, "harmonic_mean": 0.34}, "hole": {"density_of_states": 1.6, "harmonic_mean": 0.68}}}, "notes_on_the_results": {"notes_with_values_in_HSE06_unless_they_name_another_method": ["This Al_Si–Cl_C(+2) lies 0.05 eV above the lowest that was found at that charge, which lies on the quasi-cubic site of C and the quasi-cubic site of Si. The level between the two charges' lowest states, which needs a change of site, is at 2.19 eV from the valence band's edge.", "In HSE06, DD-r²SCAN, HISS and r²SCAN the level stops moving along the line before it reaches the conduction band. An excited state, which an extended curve may follow, or other motions could still take it there, so this doesn't show that electrons are captured slowly.", "In HSE06, DD-r²SCAN, HISS and r²SCAN the carrier moves to other atoms on the way to the conduction band, and the curves follow it. Its first orbital might still reach the band.", "In DD-r²SCAN, HISS and r²SCAN part of the carrier's orbital lies far from the defect's middle, so its values may depend on the cell's size."]}, "run_times": ["HSE06 relaxation and search for lower electronic states in our DFT code, 3 runs (160 atoms): 21 to 28 s each on one H100.", "HSE06 in our DFT code: both charges' relaxations, the points of both curves, and the searches for lower electronic states (160 atoms): 172 s on one H100.", "HSE06 relaxation of the perfect supercell, and band edges in the primitive cell, in our DFT code (160 atoms): 12 s on one H200.", "HSE06 electron–phonon couplings with the band edges in our DFT code (160 atoms): 105 s on one H100.", "DD-r²SCAN in our DFT code: both charges' relaxations, the points of both curves, and the searches for lower electronic states (160 atoms): 221 s on one H100.", "DD-r²SCAN relaxation of the perfect supercell, and band edges in the primitive cell, in our DFT code (160 atoms): 15 s on one H100.", "HISS in our DFT code: both charges' relaxations, the points of both curves, and the searches for lower electronic states (160 atoms): 288 s on one H100.", "HISS relaxation of the perfect supercell, and band edges in the primitive cell, in our DFT code (160 atoms): 33 s on one H200.", "r²SCAN in our DFT code: both charges' relaxations, the points of both curves, and the searches for lower electronic states (160 atoms): 722 s on 32 vCPUs (Intel Xeon 6975P-C).", "r²SCAN relaxation of the perfect supercell, and band edges in the primitive cell, in our DFT code (160 atoms): 17 s on 32 vCPUs (AMD EPYC)."]}